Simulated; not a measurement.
{"formula": "AgRhCl6", "space_group": "C2/m", "property": "band gap", "method": {"name": "HSE06, without phonons or spin–orbit coupling, but for the values that name the coupling", "program": "dft", "known_error": "In our tests on 13 compounds of Ru, Rh or Os without moments, to which it gave under 2.3 eV, HSE06's gap was always wider than the measured one, by 0.35 eV on average."}, "notes": ["HSE06's band edges were sought on its k-mesh, at points where the ground state's bands lie at or near their edges, and where its own levels pointed to a narrower gap. So a place that symmetry doesn't fix is usually taken from those bands, and is only rough.", "The change that spin–orbit coupling makes to the gap is from HSE06 made self-consistent with it.", "Coordinates of k are in the reciprocal axes of the conventional cell.", "The remaining notes are on the crystal's structure and ground state.", "r²SCAN+rVV10 puts Cu's and Ag's filled d levels too high, so such a compound's gap is typically 1 to 2 eV too narrow, and can close."], "structure": {"cell": {"a": 7.927, "b": 7.928, "c": 6.522, "beta": 106.46}, "sites": [["Ag", "2a", 0, 0, 0], ["Rh", "2c", 0, 0, 0.5], ["Cl", "4i", 0.2781, 0, 0.4531], ["Cl", "8j", 0.0893, 0.2, 0.7753]], "relaxed_in": "r²SCAN+rVV10", "starting_structure": "a calculated one from the Alexandria database"}, "values": {"band_gap_eV": 0.19, "gap_type": "indirect", "valence_top_at": "zone-boundary point k = (1, 0, −0.5)", "conduction_bottom_at": "near k = (0, 0.42, 0.5)", "least_direct_gap_eV": 0.44, "least_direct_gap_at": "near k = (0, 0.51, 0.5)", "band_gap_with_spin_orbit_eV": 0.2, "least_direct_gap_with_spin_orbit_eV": 0.43}, "ground_state": {"method": "r²SCAN+rVV10", "program": "dft", "energy_above_hull_meV_per_atom": 88, "band_gap_eV": 0.0, "magnetic_order": "none"}, "run_times": {"this_property": ["HSE06 single point with band energies, 6 runs (8 atoms): from 15 s (50 k-points, bands at 9 k-points) to 36 s (75 k-points, bands at 15 k-points) on 16 vCPUs (Intel Xeon), summing to 2.6 min.", "HSE06 single point, 2 runs (8 atoms): 9 s (75 k-points) and 14 s (50 k-points) on 16 vCPUs (Intel Xeon).", "r²SCAN+SOC single point with band energies (8 atoms, 147 k-points, with a search for the band edges over many further k-points): 27 s on 16 vCPUs (Intel Xeon).", "HSE06+SOC single point with band energies, 3 runs (8 atoms, 50 k-points): from 3.6 min (bands at 3 k-points) to 6.9 min (bands at 16 k-points) on 16 vCPUs (Intel Xeon), summing to 15 min.", "r²SCAN single point, 2 runs (8 atoms): 12 s (45 k-points) and 18 s (245 k-points) on 4 vCPUs (Intel Xeon).", "r²SCAN single point (8 atoms, 486 k-points): 12 s on 16 vCPUs (Intel Xeon).", "r²SCAN single point with band energies, 2 runs (8 atoms, 245 k-points): 11 s (bands at 320 k-points) and 24 s (bands at 1,038 k-points) on 16 vCPUs (Intel Xeon).", "r²SCAN single point with band energies (8 atoms, 245 k-points, bands at 24 k-points): 25 s on 4 vCPUs (Intel Xeon).", "Together these used 5.2 vCPU-hours."]}}